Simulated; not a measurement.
{"material": "amorphous Sr₀.₈In₀.₂O₁.₁ on 4H-SiC", "family": "amorphous insulators on GaN and silicon carbide", "design": {"channel": "4H-SiC", "host": "Sr", "guest": "In", "share": 0.2, "nitrogen": 0}, "what": "one cell of amorphous Sr₀.₈In₀.₂O₁.₁", "formula": "In10Sr40O55", "method": "Quenched from the melt with the learned potential PET-MAD, which also gave the vibrations, and relaxed with its cell in r²SCAN (our DFT code). The gap with vibrations is from one snapshot, so its difference from the gap at rest is noisy. A gap is at Γ. It passes over one filled level for every 20 anions, and up to as many empty ones that are spread over fewer than ten atoms. Our DFT code is version 0.2.0, and VASP is version 6.6.1, in our patched build r10. PET-MAD gives forces in two ways, as the gradient of its energy and by a quicker direct prediction, which needn't agree with it. This cell was quenched with the gradient, and the glasses in the method's own check against measurements with the direct forces. The optical permittivity is from r²SCAN in VASP.", "check_against_measurements": {"summary": "Barriers for holes were compared with 18 photoemission values from three groups, mostly of simple oxides on GaN. A change of insulator within one group's values was 0.63 eV off, against 1.03 eV for predicting no change, but among the metal oxides alone it was hardly better than predicting no change. Barriers for electrons failed the same check (1.6 eV off, no better than no change), and oxynitrides, the interface's own dipole and the other properties are unchecked.", "properties": {"barrier for holes": {"bar": "missed, with an error in a change of 0.63 eV, where 0.5 was allowed and predicting no change gives 1.03", "least_change_taken_as_resolved": "0.65 eV"}}, "failed": {"barrier for electrons": "an error in a change of 1.63 eV, against a bar of 0.50 and 1.60 for predicting no change"}}, "known_limit": "Against 12 measured cases on GaN and SiC, ten of this method's conduction edges were within about 0.8 eV, as often high as low. MgO's was about 3 eV too low, and that of an oxide of Al and Ti 1.5 eV too high. So a change in the barrier for electrons between insulators was no better than predicting none.", "caveats": ["By our own rule, a cell is partly crystallised if its cations' strongest Bragg peak is over half a perfect crystal's. Glassy ones have 0.15 to 0.4 of it, and some lie between.", "The hybrid's gaps of these glasses can miss those of real films by about 2 eV either way. Silica's is 9.9 eV against a measured 8.9 (Afanas'ev and Stesmans, 2000), and MgO's barriers on GaN are 2.3 eV for holes and 0.1 for electrons, against a measured 1.2 and 2.8 (Supardan and colleagues, 2019)."], "quench_ps": 13.8, "partly_crystallised": false, "density_g_cm3": 4.624, "optical_permittivity_zz": 3.39, "gap_ev": {"r2scan": 2.306, "hse06": 3.262, "dielectric_dependent_pbe0": 4.365, "dielectric_dependent_pbe0_with_vibrations": 4.261}, "cations": {"In": {"anions_around": 4.4, "median_bond_angstrom": 2.077}, "Sr": {"anions_around": 5.4, "median_bond_angstrom": 2.521}}, "largest_force_left_ev_angstrom": 0.053, "structure_from_learned_potential": {"lattice_angstrom": [[12.583, 0.0, 0.0], [0.0, 12.583, 0.0], [0.0, 0.0, 12.583]], "sites_fractional": [["Sr", 0.179, 0.4208, 0.5093], ["O", 0.2347, 0.6355, 0.9374], ["Sr", 0.158, 0.4625, 0.9899], ["Sr", 0.0363, 0.6957, 0.3348], ["In", 0.3878, 0.0205, 0.9597], ["Sr", 0.8194, 0.6804, 0.5468], ["O", 0.7223, 0.9995, 0.4525], ["Sr", 0.5227, 0.1175, 0.3344], ["Sr", 0.2299, 0.7032, 0.1168], ["Sr", 0.5989, 0.8595, 0.5044], ["Sr", 0.1646, 0.9308, 0.3976], ["Sr", 0.2499, 0.1527, 0.2132], ["O", 0.6878, 0.724, 0.4004], ["O", 0.9905, 0.3377, 0.5678], ["O", 0.7811, 0.5144, 0.4572], ["O", 0.261, 0.2554, 0.6381], ["O", 0.223, 0.3269, 0.1284], ["Sr", 0.6658, 0.0478, 0.0791], ["O", 0.8142, 0.346, 0.8147], ["O", 0.0154, 0.3219, 0.0393], ["Sr", 0.8518, 0.4003, 0.9964], ["Sr", 0.1586, 0.6172, 0.7624], ["O", 0.6965, 0.2189, 0.3671], ["In", 0.1947, 0.3318, 0.769], ["In", 0.3117, 0.1464, 0.4748], ["Sr", 0.9306, 0.2063, 0.7478], ["Sr", 0.1514, 0.0337, 0.7342], ["O", 0.9965, 0.0704, 0.6351], ["O", 0.967, 0.8273, 0.4811], ["O", 0.9926, 0.6598, 0.667], ["O", 0.8377, 0.5974, 0.9842], ["O", 0.1375, 0.8256, 0.2404], ["Sr", 0.3038, 0.6528, 0.393], ["O", 0.9402, 0.17, 0.3554], ["In", 0.138, 0.2092, 0.0074], ["O", 0.8869, 0.7291, 0.2155], ["Sr", 0.6407, 0.949, 0.7816], ["Sr", 0.7665, 0.5758, 0.2718], ["In", 0.9533, 0.675, 0.0741], ["Sr", 0.8718, 0.7337, 0.8214], ["O", 0.3463, 0.8842, 0.0415], ["O", 0.3919, 0.7122, 0.755], ["In", 0.7986, 0.0878, 0.3414], ["In", 0.0745, 0.7855, 0.5962], ["O", 0.3078, 0.3745, 0.8806], ["Sr", 0.9146, 0.1995, 0.1565], ["O", 0.5423, 0.0715, 0.9232], ["O", 0.5194, 0.9888, 0.6341], ["Sr", 0.0642, 0.1791, 0.5002], ["O", 0.7351, 0.2305, 0.0546], ["O", 0.4666, 0.2495, 0.2119], ["O", 0.0737, 0.5791, 0.1288], ["O", 0.1464, 0.5335, 0.3604], ["Sr", 0.66, 0.4493, 0.7627], ["Sr", 0.3993, 0.547, 0.8907], ["Sr", 0.3664, 0.3967, 0.2837], ["O", 0.223, 0.2582, 0.3873], ["O", 0.0805, 0.4467, 0.8039], ["Sr", 0.399, 0.3046, 0.0336], ["Sr", 0.6778, 0.209, 0.8591], ["Sr", 0.0053, 0.9231, 0.131], ["O", 0.639, 0.6891, 0.1427], ["O", 0.9942, 0.8007, 0.9799], ["O", 0.1579, 0.834, 0.7268], ["Sr", 0.0653, 0.4167, 0.2269], ["Sr", 0.8494, 0.3461, 0.4195], ["O", 0.7719, 0.5976, 0.7226], ["Sr", 0.7262, 0.8385, 0.2567], ["Sr", 0.6042, 0.6954, 0.7426], ["O", 0.3873, 0.4912, 0.4572], ["O", 0.5332, 0.5303, 0.6484], ["Sr", 0.4113, 0.8874, 0.2182], ["O", 0.1136, 0.1969, 0.8423], ["In", 0.5026, 0.5975, 0.169], ["In", 0.6849, 0.6667, 0.9882], ["O", 0.6974, 0.799, 0.8938], ["Sr", 0.277, 0.8116, 0.876], ["O", 0.7587, 0.0914, 0.73], ["Sr", 0.653, 0.3247, 0.2099], ["O", 0.8278, 0.0136, 0.1941], ["O", 0.5789, 0.4919, 0.2706], ["O", 0.3298, 0.988, 0.8075], ["Sr", 0.5826, 0.5652, 0.4536], ["O", 0.0799, 0.1001, 0.1192], ["O", 0.5621, 0.2714, 0.7205], ["Sr", 0.8541, 0.9605, 0.5891], ["O", 0.2051, 0.7769, 0.4953], ["O", 0.2327, 0.0299, 0.5569], ["O", 0.5888, 0.5669, 0.9033], ["O", 0.8574, 0.3976, 0.2259], ["Sr", 0.4193, 0.1326, 0.7178], ["O", 0.7259, 0.826, 0.6507], ["O", 0.4036, 0.497, 0.0876], ["In", 0.3918, 0.6104, 0.6189], ["O", 0.45, 0.7292, 0.5197], ["O", 0.2984, 0.1426, 0.0204], ["Sr", 0.3462, 0.8717, 0.6237], ["O", 0.3891, 0.6986, 0.2316], ["O", 0.2735, 0.5048, 0.6617], ["O", 0.462, 0.1967, 0.5075], ["Sr", 0.4291, 0.3658, 0.606], ["O", 0.5791, 0.9693, 0.2238], ["Sr", 0.6386, 0.1487, 0.5768], ["Sr", 0.9229, 0.4729, 0.6938], ["O", 0.3352, 0.0309, 0.3411]]}, "structure_after_r2scan": {"lattice_angstrom": [[12.352, -0.169, -0.034], [-0.169, 12.63, -0.331], [-0.034, -0.331, 12.746]], "sites_fractional": [["Sr", 0.1807, 0.4424, 0.4918], ["O", 0.2065, 0.6335, 0.9364], ["Sr", 0.1382, 0.4524, 0.9761], ["Sr", 0.0432, 0.6921, 0.3277], ["In", 0.3771, 0.0068, 0.9579], ["Sr", 0.8299, 0.6811, 0.54], ["O", 0.7419, 0.0113, 0.4679], ["Sr", 0.5146, 0.1269, 0.3301], ["Sr", 0.2395, 0.674, 0.124], ["Sr", 0.6137, 0.8625, 0.5079], ["Sr", 0.1694, 0.9235, 0.4195], ["Sr", 0.2499, 0.1648, 0.2217], ["O", 0.6954, 0.7286, 0.3931], ["O", 0.9961, 0.3756, 0.5197], ["O", 0.7774, 0.5206, 0.442], ["O", 0.2776, 0.2265, 0.6494], ["O", 0.2122, 0.3286, 0.1249], ["Sr", 0.6531, 0.0456, 0.0822], ["O", 0.8084, 0.3468, 0.8217], ["O", 0.0021, 0.3042, 0.0215], ["Sr", 0.8454, 0.4029, 0.0052], ["Sr", 0.1678, 0.5909, 0.7537], ["O", 0.6955, 0.2152, 0.3421], ["In", 0.2115, 0.3289, 0.7623], ["In", 0.3116, 0.1426, 0.4879], ["Sr", 0.9419, 0.2141, 0.7912], ["Sr", 0.1508, 0.0452, 0.7225], ["O", 0.9979, 0.1139, 0.6353], ["O", 0.9834, 0.8254, 0.4809], ["O", 0.0107, 0.6368, 0.6503], ["O", 0.8461, 0.5975, 0.9723], ["O", 0.1619, 0.8165, 0.2553], ["Sr", 0.3222, 0.6738, 0.3972], ["O", 0.9407, 0.1792, 0.3427], ["In", 0.1403, 0.2006, 0.0103], ["O", 0.896, 0.7399, 0.2103], ["Sr", 0.6551, 0.9445, 0.7901], ["Sr", 0.7685, 0.5838, 0.2651], ["In", 0.9588, 0.6785, 0.0688], ["Sr", 0.8888, 0.7428, 0.811], ["O", 0.3235, 0.8758, 0.0353], ["O", 0.3491, 0.6904, 0.747], ["In", 0.7995, 0.0871, 0.3421], ["In", 0.0768, 0.7779, 0.6042], ["O", 0.3062, 0.389, 0.8869], ["Sr", 0.9054, 0.193, 0.1485], ["O", 0.5361, 0.058, 0.9203], ["O", 0.533, 0.9815, 0.6497], ["Sr", 0.0561, 0.2046, 0.4917], ["O", 0.7242, 0.2289, 0.0548], ["O", 0.4528, 0.2614, 0.2146], ["O", 0.0623, 0.5704, 0.1245], ["O", 0.1752, 0.5422, 0.3329], ["Sr", 0.6596, 0.4475, 0.7642], ["Sr", 0.3902, 0.5653, 0.897], ["Sr", 0.3611, 0.4178, 0.2832], ["O", 0.2335, 0.2646, 0.4055], ["O", 0.0742, 0.4208, 0.7877], ["Sr", 0.3887, 0.3144, 0.0361], ["Sr", 0.6722, 0.2076, 0.8659], ["Sr", 0.0107, 0.9213, 0.1508], ["O", 0.6519, 0.6831, 0.132], ["O", 0.0123, 0.8069, 0.99], ["O", 0.0576, 0.8638, 0.7434], ["Sr", 0.0618, 0.4169, 0.2198], ["Sr", 0.8428, 0.3533, 0.4], ["O", 0.7792, 0.5968, 0.7122], ["Sr", 0.7176, 0.8387, 0.2472], ["Sr", 0.6169, 0.691, 0.7295], ["O", 0.3839, 0.5063, 0.4616], ["O", 0.5395, 0.5209, 0.6422], ["Sr", 0.3821, 0.8977, 0.2127], ["O", 0.135, 0.1965, 0.8471], ["In", 0.5071, 0.608, 0.1687], ["In", 0.6937, 0.6671, 0.9765], ["O", 0.7116, 0.7965, 0.8891], ["Sr", 0.1899, 0.8222, 0.8987], ["O", 0.7697, 0.0894, 0.7493], ["Sr", 0.6449, 0.3281, 0.2057], ["O", 0.8216, 0.0086, 0.1934], ["O", 0.5707, 0.4992, 0.267], ["O", 0.3092, 0.9688, 0.8105], ["Sr", 0.5874, 0.5708, 0.4523], ["O", 0.0775, 0.0978, 0.1195], ["O", 0.559, 0.2659, 0.7273], ["Sr", 0.8752, 0.9684, 0.6053], ["O", 0.2191, 0.7707, 0.5223], ["O", 0.26, 0.0118, 0.568], ["O", 0.5849, 0.5712, 0.894], ["O", 0.8519, 0.4035, 0.214], ["Sr", 0.4198, 0.1163, 0.7304], ["O", 0.742, 0.825, 0.6503], ["O", 0.3862, 0.5193, 0.0912], ["In", 0.3935, 0.5933, 0.6167], ["O", 0.4741, 0.7243, 0.543], ["O", 0.3038, 0.1388, 0.027], ["Sr", 0.3613, 0.8594, 0.6466], ["O", 0.4057, 0.7155, 0.2389], ["O", 0.2794, 0.4677, 0.6603], ["O", 0.4737, 0.1823, 0.5096], ["Sr", 0.4357, 0.351, 0.602], ["O", 0.5666, 0.9699, 0.2244], ["Sr", 0.6446, 0.1388, 0.5928], ["Sr", 0.9218, 0.4648, 0.6784], ["O", 0.3194, 0.0395, 0.3427]]}, "run_times": ["r²SCAN and HSE06 on the channel's crystal in our DFT code (8 atoms): 8 s on 16 vCPUs (Intel Xeon).", "melt and quench of the insulator on the channel with PET-MAD, 10 runs (285 atoms): 928 to 1,990 s each on 16 vCPUs (AMD EPYC).", "r²SCAN relaxation of the stack in our DFT code, 10 runs (381 atoms): 264 to 814 s each on 16 vCPUs (AMD EPYC, Intel Xeon).", "melt, quench and vibrations of the glass with PET-MAD, on its energy's gradient, 6 runs (105 atoms): 3,597 to 3,762 s each on 4 vCPUs (AMD EPYC).", "r²SCAN relaxation of the glass in our DFT code, 6 runs (105 atoms): 174 to 749 s each on 16 vCPUs (AMD EPYC, Intel Xeon).", "levels of the glass in our DFT code, once with HSE06 and twice with dielectric-dependent PBE0, 6 runs (105 atoms): 335 to 688 s each on 16 vCPUs (AMD EPYC, Intel Xeon)."]}